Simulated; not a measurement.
{"material": "amorphous Si₇₅N₂₅ at 2.651 g/cm³", "family": "covalent amorphous films", "design": {"base": "Si", "second": "N", "second_percent": 25, "third": null, "third_percent": 0, "fourth": null, "fourth_percent": 0, "packing": 104}, "nominal_atomic_percent": {"N": 25.0, "Si": 75.0}, "method": "One cell of this glass, which learned potentials quenched from the melt and DFT then relaxed. One cell's values scatter about the glass's. Springs hindered gas molecules from forming while it was hot, and where there is Si they also hinder any O from bonding to C or H. The density is an input. So fast a quench leaves far more dangling bonds than a real film has, and the composition may really crystallise or unmix. VASP then calculated the cells in r²SCAN+rVV10 at one k-point, without spin. A cell counts as relaxed if no force is over 0.15 eV/Å. A learned potential proposes how the ions follow a strain or a field, and directions in which it slides are pinned. That can leave one cell's modulus a fifth too high. The moduli are Voigt's averages, an upper bound. Neighbours are counted within 0.4 Å of the sum of their covalent radii but not across four-membered rings, and their means are over the atoms other than hydrogen. The mean bond length averages each kind of bond's median, and leaves out bonds to hydrogen. The formation energy is from the elements' crystals and molecules, whose runs had their own cutoff and k-meshes, with no correction. The electrons' responses are plain r²SCAN's. The spectrum is of independent electrons on a finer mesh, with the empty bands raised by HSE06's shift. The index is at 633 nm, from ε∞ in a finite field, with that spectrum's dispersion. A defect's absorption can pull a cell's index below √ε∞.", "check_against_measurements": {"summary": "Against measurements on deposited films, at their measured densities, this method's mean error, and its root-mean-square error in a change, were: Young's modulus 15% high and 31% (9 cases, and 4 with no value); index 31% high and 76% (10 cases, and 7 with no value); dielectric constant κ 4% low and 23% (13 cases, and 1 with no value). Over amorphous materials of all sorts, they were 1% high and 2% for 50 bond lengths, and 1% high and 13% for 53 coordination numbers. The index did no better than predicting no change. No formation energy or thermal conductivity was compared.", "properties": {"Young's modulus": {"bar": "missed, with an error in a change of 31%, against a bar of 22% and 143% for predicting no change", "least_change_taken_as_resolved": "37%"}, "dielectric constant κ": {"bar": "missed, with an error in a change of 23%, against a bar of 15% and 40% for predicting no change", "least_change_taken_as_resolved": "27%"}, "mean bond length": {"bar": "missed, with an error in a change of 2.7% among films, against a bar of 2% and 22% for predicting no change", "least_change_taken_as_resolved": "4%"}, "mean coordination number": {"bar": "missed, with an error in a change of 13% (15% among films), against a bar of 10% and 69% for predicting no change", "least_change_taken_as_resolved": "17%"}}, "failed": {"refractive index": "an error in a change of 76%, against a bar of 3.5% and 18% for predicting no change"}}, "atoms_in_the_cell": {"N": 26, "Si": 77}, "density_g_per_cm3": 2.651, "youngs_modulus_gpa": 149.763, "mean_coordination": 3.748, "mean_bond_length_angstrom": 2.111, "formation_energy_ev_per_atom": -0.239, "pressure_gpa": 0.881, "bulk_modulus_gpa": 104.455, "shear_modulus_gpa": 59.381, "failures": [], "structure_from_the_learned_potential": {"cubic_cell_side_angstrom": 11.654, "positions_angstrom": {"N": [[10.226, 0.242, 9.369], [1.101, 10.239, 9.583], [5.431, 1.608, 5.345], [8.816, 10.093, 1.969], [8.515, 9.483, 11.02], [0.786, 5.473, 6.272], [5.411, 6.339, 6.893], [6.334, 10.868, 0.427], [5.298, 4.487, 0.688], [3.158, 0.001, 4.912], [5.572, 3.617, 7.367], [2.988, 6.52, 4.591], [5.681, 2.869, 2.813], [5.46, 1.744, 0.312], [5.652, 10.395, 5.416], [7.827, 3.227, 1.045], [4.741, 4.403, 4.806], [7.305, 0.622, 9.749], [6.633, 3.508, 10.135], [8.751, 0.566, 0.289], [6.991, 5.418, 2.736], [7.339, 3.713, 4.883], [5.172, 0.135, 2.881], [8.196, 1.173, 3.085], [9.296, 2.775, 10.36], [3.051, 4.957, 7.028]], "Si": [[8.716, 4.646, 7.635], [5.349, 1.915, 7.094], [10.668, 2.322, 4.321], [4.498, 7.736, 0.673], [7.614, 5.351, 4.373], [8.03, 10.649, 0.546], [8.153, 9.611, 3.501], [4.736, 4.817, 6.452], [2.15, 0.576, 6.218], [0.136, 11.022, 6.268], [1.154, 2.478, 5.281], [11.191, 5.928, 9.636], [6.031, 10.203, 7.152], [1.96, 5.424, 0.155], [1.859, 8.591, 6.571], [3.236, 8.283, 4.638], [4.027, 5.534, 1.296], [8.301, 6.235, 11.318], [3.356, 1.376, 8.112], [8.956, 1.042, 10.302], [5.222, 10.479, 1.713], [0.463, 2.787, 8.654], [9.359, 7.554, 3.372], [3.954, 11.567, 9.788], [11.604, 8.389, 2.991], [5.227, 3.257, 11.108], [11.449, 4.483, 2.621], [1.863, 3.59, 3.378], [4.9, 1.607, 1.965], [5.814, 3.05, 4.483], [6.516, 4.015, 1.853], [8.071, 3.783, 11.081], [1.416, 4.011, 6.908], [8.681, 1.765, 1.601], [0.367, 6.446, 1.549], [6.705, 7.092, 5.965], [2.051, 8.916, 8.873], [1.381, 3.184, 10.833], [3.367, 3.149, 9.722], [3.305, 5.286, 8.819], [10.487, 6.945, 11.56], [10.982, 10.291, 9.409], [9.918, 5.434, 4.2], [7.718, 8.253, 10.069], [2.012, 11.598, 3.552], [3.582, 5.148, 3.679], [5.442, 8.079, 10.2], [4.878, 0.104, 4.624], [10.757, 0.921, 7.791], [4.337, 9.534, 8.783], [5.948, 0.444, 10.913], [7.764, 8.584, 7.587], [11.219, 0.007, 3.99], [8.721, 0.169, 4.3], [10.568, 10.221, 1.882], [10.063, 9.06, 7.466], [8.771, 3.2, 5.711], [1.959, 11.039, 10.936], [6.947, 0.548, 8.02], [5.5, 8.745, 4.748], [2.104, 9.371, 2.903], [0.978, 1.32, 0.493], [2.244, 6.35, 6.15], [6.058, 8.498, 2.502], [10.888, 2.345, 1.887], [7.655, 6.821, 1.883], [2.556, 1.73, 2.116], [10.994, 6.321, 5.983], [10.168, 3.808, 9.224], [1.752, 6.662, 9.779], [10.252, 9.247, 11.295], [8.714, 1.039, 6.565], [9.861, 6.703, 7.931], [6.606, 4.335, 8.62], [11.415, 8.608, 5.492], [5.412, 6.294, 8.693], [3.132, 9.622, 0.87]]}}, "structure_relaxed_by_dft": {"cubic_cell_side_angstrom": 11.654, "positions_angstrom": {"N": [[10.224, 0.212, 9.398], [1.095, 10.224, 9.597], [5.472, 1.615, 5.348], [8.781, 10.119, 2.038], [8.5, 9.468, 11.052], [0.775, 5.525, 6.253], [5.4, 6.348, 6.893], [6.326, 10.855, 0.427], [5.275, 4.472, 0.685], [3.197, 0.075, 4.91], [5.568, 3.62, 7.357], [3.029, 6.548, 4.596], [5.693, 2.864, 2.808], [5.455, 1.729, 0.298], [5.666, 10.409, 5.424], [7.815, 3.23, 1.033], [4.764, 4.407, 4.793], [7.3, 0.61, 9.748], [6.62, 3.5, 10.124], [8.73, 0.568, 0.306], [7.003, 5.426, 2.734], [7.364, 3.722, 4.876], [5.176, 0.123, 2.877], [8.22, 1.22, 3.116], [9.298, 2.764, 10.353], [3.038, 4.937, 6.998]], "Si": [[8.721, 4.592, 7.657], [5.389, 1.913, 7.092], [10.632, 2.307, 4.288], [4.356, 7.698, 0.657], [7.618, 5.367, 4.375], [8.025, 10.644, 0.573], [8.175, 9.622, 3.61], [4.734, 4.817, 6.438], [2.186, 0.599, 6.225], [0.197, 10.996, 6.258], [1.127, 2.463, 5.258], [11.181, 5.906, 9.635], [6.011, 10.195, 7.159], [1.931, 5.405, 0.092], [1.908, 8.617, 6.549], [3.331, 8.318, 4.643], [3.968, 5.479, 1.279], [8.285, 6.234, 11.317], [3.386, 1.381, 8.121], [8.945, 1.027, 10.317], [5.225, 10.456, 1.712], [0.445, 2.714, 8.566], [9.401, 7.574, 3.28], [3.955, 11.547, 9.79], [11.649, 8.396, 2.965], [5.212, 3.246, 11.101], [11.489, 4.531, 2.61], [1.874, 3.609, 3.386], [4.893, 1.61, 1.96], [5.844, 3.052, 4.478], [6.513, 4.026, 1.852], [8.064, 3.779, 11.071], [1.379, 4.03, 6.858], [8.693, 1.785, 1.609], [0.404, 6.477, 1.519], [6.705, 7.093, 5.961], [2.043, 8.916, 8.853], [1.317, 3.17, 10.77], [3.338, 3.153, 9.711], [3.286, 5.282, 8.799], [10.475, 6.92, 11.564], [10.977, 10.259, 9.475], [9.943, 5.5, 4.189], [7.662, 8.255, 10.107], [2.034, 11.645, 3.562], [3.597, 5.153, 3.687], [5.388, 8.072, 10.215], [4.909, 0.121, 4.624], [10.737, 0.827, 7.803], [4.318, 9.52, 8.769], [5.948, 0.422, 10.908], [7.738, 8.579, 7.617], [11.266, 11.643, 4.006], [8.782, 0.198, 4.305], [10.547, 10.191, 1.904], [10.053, 8.991, 7.557], [8.785, 3.202, 5.718], [1.964, 11.034, 10.952], [6.968, 0.53, 8.022], [5.618, 8.765, 4.687], [2.119, 9.406, 2.972], [0.987, 1.338, 0.481], [2.258, 6.373, 6.149], [5.934, 8.395, 2.394], [10.888, 2.415, 1.852], [7.639, 6.847, 1.868], [2.562, 1.758, 2.105], [10.957, 6.352, 6.027], [10.208, 3.778, 9.227], [1.729, 6.662, 9.714], [10.241, 9.217, 11.347], [8.72, 1.052, 6.564], [9.798, 6.658, 7.965], [6.601, 4.33, 8.605], [11.428, 8.667, 5.533], [5.402, 6.289, 8.696], [3.092, 9.644, 0.899]]}}, "run_times": ["melt and quenches on learned NEPs in LAMMPS, and an anneal on PET-MAD-S 1.6, 6 runs (97 to 103 atoms): 4,538 to 6,012 s each on 4 vCPUs (AMD EPYC).", "r²SCAN+rVV10 relaxation in VASP, 6 runs (97 to 103 atoms): 346 to 953 s each on 16 vCPUs (AMD EPYC, Intel Xeon).", "r²SCAN response to a field in VASP, 4 runs (97 to 103 atoms): 782 to 5,104 s each on 16 vCPUs (AMD EPYC).", "r²SCAN+rVV10 force constants in VASP, 3 runs (97 to 103 atoms): 390 to 863 s each on 16 vCPUs (AMD EPYC, Intel Xeon).", "r²SCAN+rVV10 elastic constants in VASP, 6 runs (97 to 103 atoms): 668 to 1,788 s each on 16 vCPUs (AMD EPYC).", "HSE06 levels in VASP, 4 runs (97 to 103 atoms): 106 to 166 s each on 16 vCPUs (AMD EPYC).", "r²SCAN optical spectrum in VASP, 4 runs (97 to 103 atoms): 375 to 860 s each on 16 vCPUs (AMD EPYC).", "a step, with no result: 10,118 s on 16 vCPUs (AMD EPYC)."]}